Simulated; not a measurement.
{"formula": "CeSn3", "space_group": "Pm-3m", "property": "magnetic ground state among collinear orders", "method": {"name": "r²SCAN", "program": "dft", "known_error": "On compounds of Ce, Yb and the actinides in our tests, it told rightly whether a magnet has a net moment or is an antiferromagnet in 29 of 41, and gave moments to 30 of 43 that have no magnetic order."}, "notes": ["The moments are spins alone, and a site's is that within a sphere whose radius is about 0.4 of its atom's shortest bond.", "The values with spin–orbit coupling rest on a further run, with no atom moved and the spins started along c. All the others leave it out. A small change in Ce's spin doesn't show that the coupling matters little.", "The polarisation is averaged over about 0.1 eV.", "r²SCAN leaves the 4f electron of trivalent Ce at the Fermi level, which can make an insulator a metal. A partly filled 4f shell has several states in r²SCAN, and a calculation can end in one that is up to 0.1 eV per atom above the lowest.", "r²SCAN can give a metal moments that are too large, or that the real one lacks, and can choose the wrong order.", "The moment on Ce is the spin alone, without the orbital moment, which opposes the spin and is usually larger."], "caution": "Some of these results are doubtful; see the notes after them.", "structure": {"cell": {"a": 4.737}, "sites": [["Ce", "1a", 0, 0, 0], ["Sn", "3c", 0, 0.5, 0.5]], "relaxed_in": "r²SCAN", "starting_structure": "a measured one from the Crystallography Open Database"}, "values": {"magnetic_order": "ferromagnetic", "kind_of_order_is_decided_in_this_method": false, "net_moment_μB_per_formula_unit": 1.05, "magnetisation_T": 0.11, "site_moments_μB": {"Ce": 0.94}, "spin_polarisation_at_fermi_level_percent": 10, "with_spin_orbit": {"sizes_of_spin_moments_μB": {"Ce": 0.91}, "net_spin_moment_μB_per_formula_unit": 0.99}, "without_it_on_the_same_k_points": {"sizes_of_spin_moments_μB": {"Ce": 0.93}, "net_spin_moment_μB_per_formula_unit": 1.07}, "list_of_orders_from_another_structure_or_filling": [{"order": "spins opposed in all of the Ce–Ce pairs at 4.72 Å", "energy_meV_per_magnetic_atom": -34}, {"order": "spins opposed in 2/3 of the Ce–Ce pairs at 4.72 Å", "energy_meV_per_magnetic_atom": -26}, {"order": "spins opposed in 1/3 of the Ce–Ce pairs at 4.72 Å", "energy_meV_per_magnetic_atom": -2.7}, {"order": "parallel spins", "energy_meV_per_magnetic_atom": 0}]}, "measured": ["Measurements find no magnetic order, down to 1.6 K, by Mössbauer spectroscopy and magnetic susceptibility, on a powder (Shenoy et al., Journal of Applied Physics, 1970)."], "ground_state": {"method": "r²SCAN", "program": "dft", "energy_above_hull_meV_per_atom": 0}, "notes_on_the_results": {"notes": ["By their coarse meshes of k-points, the list's energies can be several meV off.", "The magnetic order is undecided, since the lowest states are too close to rank with confidence. One of them has opposed spins and no net moment, and the values are for another.", "This is the lowest state found from five collinear starts. The list's distances and energies, per Ce, are from rougher runs with fewer k-points, on the structure to which parallel spins first relaxed. With the two compared states relaxed and with the full k-points, the best other state lies 0.8 meV per Ce higher. The list leaves out the state without moments, which lies at +94.", "Parallel spins gain 38 meV per Ce by a distortion that changes the crystal's symmetry, to which an opposed order led, and the comparison allows for that. Much of that gain may come from another filling of the f orbitals, and not from the atoms' moves.", "A distortion to a lower symmetry strains the crystal by up to 0.8%, which is averaged out in the structure that is given.", "The list is from before parallel spins gained 38 meV per Ce, so its differences hold much of that gain, and aren't couplings of the spins.", "Spin–orbit coupling takes the ground state's density of states at the Fermi level from 0.76 to 0.31 per eV per atom. So large a change may come from a sharp peak, and is then unreliable."]}}